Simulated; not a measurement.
{"formula": "LiHCO3", "space_group": "P-1", "property": "band gap", "method": {"name": "HSE06, without phonons or spin–orbit coupling, but for the values that name the coupling", "program": "dft"}, "notes": ["HSE06's band edges were sought on its k-mesh, at points where the ground state's bands lie at or near their edges, and where its own levels pointed to a narrower gap. So a place that symmetry doesn't fix is usually taken from those bands, and is only rough.", "Coordinates of k are in the reciprocal axes of the conventional cell."], "structure": {"cell": {"a": 3.222, "b": 5.346, "c": 7.296, "alpha": 111.29, "beta": 102.99, "gamma": 81.61}, "sites": [["Li", "2i", 0.1818, 0.1871, 0.3638], ["H", "2i", 0.0901, 0.7107, 0.0356], ["C", "2i", 0.1608, 0.6424, 0.2872], ["O", "2i", 0.1822, 0.8038, 0.1859], ["O", "2i", 0.0487, 0.4061, 0.1919], ["O", "2i", 0.2544, 0.7431, 0.4746]], "relaxed_in": "r²SCAN+rVV10", "starting_structure": "a guess, made by putting other elements into another crystal's structure, and relaxing or resizing it with learned potentials"}, "values": {"band_gap_eV": 7.4, "gap_type": "indirect", "valence_top_at": "zone-boundary point k = (0, 0, 0.5)", "conduction_bottom_at": "near k = (0.48, 0, 0.26)", "least_direct_gap_eV": 7.6, "least_direct_gap_at": "near k = (0.43, 0.06, 0.22)", "band_gap_with_spin_orbit_eV": 7.4}, "ground_state": {"method": "r²SCAN+rVV10", "program": "dft", "energy_above_hull_meV_per_atom": 0, "band_gap_eV": 6.02, "magnetic_order": "none"}, "notes_on_the_results": {"notes": ["Spin–orbit coupling doesn't change the gap in r²SCAN on this structure, and so is taken not to change HSE06's."], "on_the_method": {"known_error": "In our tests on 19 crystals other than halides to which it gave over 6 eV, HSE06 missed the measured gap, mostly an edge of absorption, by 0.65 eV on average, and was usually too narrow."}}, "run_times": {"this_property": ["HSE06 single point with band energies (12 atoms, 64 k-points, bands at 3 k-points): 11 s on 16 vCPUs (Intel Xeon).", "r²SCAN single point (12 atoms, 84 k-points): 10 s on 4 vCPUs (AMD EPYC).", "r²SCAN single point (12 atoms, 420 k-points): 5 s on 16 vCPUs (AMD EPYC).", "r²SCAN single point with band energies (12 atoms, 84 k-points, bands at 294 k-points): 7 s on 16 vCPUs (Intel Xeon).", "r²SCAN single point with band energies, 2 runs (12 atoms, 84 k-points): 6 s (bands at 30 k-points) and 8 s (bands at 60 k-points) on 4 vCPUs (AMD EPYC).", "r²SCAN+SOC single point with band energies (12 atoms, 84 k-points, with a search for the band edges over many further k-points): 8 s on 16 vCPUs (Intel Xeon).", "Together these used 9.9 vCPU-minutes.", "Of these, the runs added for a study of the band edges with spin–orbit coupling (methods run: r²SCAN, r²SCAN+SOC) used 6.9 vCPU-minutes.", "A calculation may also rest on runs that weren't added for it."]}}